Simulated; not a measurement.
{"formula": "SrCoSn2", "space_group": "Cmcm", "property": "Mössbauer parameters", "of": {"nucleus": "119Sn"}, "method": {"name": "r²SCAN", "program": "dft", "known_error": "In our tests its isomer shifts missed 27 measured ones by 0.12 mm/s on average, and its splittings were typically a quarter off, and too large for tin(II)."}, "notes": ["The parameters are for atoms at rest. Velocities are for the γ ray of 23.87 keV. The splitting has the sign of eQVzz, for the excited level's tabulated quadrupole moment Q of −132 mb (Stone, IAEA, INDC(NDS)-0833, 2021). A site's number counts its element's sites in the structure's order.", "The hyperfine field rests on the calculated magnetic order, leaves out its orbital and dipolar parts, and isn't given as a value. At Sb in Pd₂MnSb it was 15% too large (Phys. Rev. C 13, OSTI 7362589).", "The isomer shift is against CaSnO₃ or SnO₂, from the density at the nucleus by a straight line that is fitted to the measured shifts of 27 sites. How well it ranks similar crystals hasn't been tested.", "Spin–orbit coupling is left out, which can move the gradients at and beside Sn. In our tests it moved some heavy elements' by next to nothing, and Bi's in Bi₂Se₃ by over half.", "The gradients are those of the magnetic state, whose order, uneven filling of the orbitals or slight distortion can give a site a gradient or an asymmetry that the structure's symmetry forbids.", "Where the asymmetry is near 1, the signs and Vzz's axis say little.", "The remaining notes are on the crystal's structure and ground state.", "r²SCAN puts the magnetic metals Cr, Fe and Co too low in energy beside many of their compounds, so one that has been made can seem unstable, most of all where that element is among its competing phases."], "caution": "The crystal's structure or ground state is in some doubt; see the notes after the results.", "values": {"sites": {"Sn1": {"isomer_shift_mm_per_s": 1.97, "quadrupole_splitting_mm_per_s": 0.88, "Vzz_1e21_V_per_m2": -9.33, "asymmetry": 0.94, "Vzz_axis": "along b (towards a neighbouring Co)", "contact_hyperfine_field_T": null}, "Sn2": {"isomer_shift_mm_per_s": 1.89, "quadrupole_splitting_mm_per_s": 1.5, "Vzz_1e21_V_per_m2": -18.0, "asymmetry": 0.15, "Vzz_axis": "along b", "contact_hyperfine_field_T": null}}, "mean_isomer_shift_mm_per_s": 1.93}, "structure": {"cell": {"a": 4.65, "b": 19.057, "c": 4.545}, "sites": [["Sr", "4c", 0, 0.1093, 0.25], ["Co", "4c", 0, 0.3198, 0.25], ["Sn", "4c", 0, 0.4547, 0.25], ["Sn", "4c", 0, 0.7503, 0.25]], "relaxed_in": "r²SCAN", "starting_structure": "a calculated one from the Alexandria database"}, "ground_state": {"method": "r²SCAN", "program": "dft", "energy_above_hull_meV_per_atom": 120, "magnetic_order": "antiferromagnetic"}, "notes_on_the_results": {"notes": ["At Sn1 the calculation gives a contact hyperfine field of size 6.6 T.", "At Sn2 the calculation gives a contact hyperfine field of size 0.7 T.", "By Löwdin's projections, Sn1's valence shell holds 1.35 s and 2.91 p electrons, of which the p orbital along the axis of Vzz holds 1.00 electrons, and the two across it 0.95 each on average; Sn2's valence shell holds 1.42 s and 2.95 p electrons, of which the p orbital along the axis of Vzz holds 1.17 electrons, and the two across it 0.89 each on average. These counts move charge from anions to cations, so they compare only between sites with like neighbours, and to about 0.03 electron. In our tests such counts followed large changes of a gradient, but not always those of about 10%. In a few test crystals an s electron was worth about +3.6 mm/s of shift, and a p electron −0.4.", "The remaining notes are on the crystal's structure and ground state.", "Only some starts reach its moments, and DFT often gives such a metal moments that the real one lacks, so this one's may not be real."]}, "run_times": {"this_property": ["r²SCAN single point with electric field gradients, 2 runs (16 atoms, spin-polarised): 79 s (240 k-points) and 2.6 min (540 k-points) on 16 vCPUs (AMD EPYC).", "r²SCAN single point (16 atoms, 240 k-points, spin-polarised): 81 s on 16 vCPUs (AMD EPYC).", "Together these used 84 vCPU-minutes."]}}